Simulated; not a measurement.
{"formula": "BaSn2Bi3", "space_group": "Pmmn", "property": "orbital make-up of the electronic states", "method": {"name": "r²SCAN+rVV10, with Löwdin's projections of the states", "program": "our DFT code", "known_error": "In our tests on 61 crystals, our DFT code and VASP agreed within 0.05 eV on a centre and 1 point on a share nine times in ten, but another choice of orbitals often changes a share by 10 to 60% of itself, and typically moves a centre by 0.1 eV, or by 0.3 for an early metal's d and 0.7 for a metal's p."}, "notes": ["Our DFT code projects the states on free atoms' orbitals, made orthogonal by Löwdin's method, and our own script averages over energy, so counts and shares are approximate.", "A shell's centre is the mean energy of the middle 80% of its filled states, over all its element's atoms, and its marks are the means around their 10% and 90% points. Its count includes its share of the bonds, so a formally empty shell has one too.", "Energies are from the Fermi level, and states are counted down to −17 eV. A shell may have gaps between its marks, so its centre is a mean and needn't be a level. Weight in a distant band can pull a mark far out, and the centre too.", "Densities of states are of both spins, and are converged to about 5%, except beside narrow peaks and in dips. Those at the Fermi level are averaged over about 0.1 eV, so beside a steep edge they take in its tail.", "The rest of the states lies in shells that aren't named, such as most elements' outer s, or in no orbital, as between the atoms. Most metals' empty p shells aren't projected on, so their neighbours' counts and shares take in part of that weight.", "The empty d shell of Ba is projected on for the shares, and not for the counts.", "The d shell of Ba is wide enough to take in part of the neighbours' states, so its weight at the Fermi level can be too high.", "These states are calculated without spin–orbit coupling, which would split Ba 5p, Bi 6p and Sn 5p."], "structure": {"origin_choice": 2, "cell": {"a": 4.405, "b": 16.774, "c": 5.601}, "sites": [["Ba", "2a", 0.25, 0.25, 0.2653], ["Sn", "4e", 0.25, 0.5888, 0.5739], ["Bi", "2b", 0.25, 0.75, 0.2368], ["Bi", "4e", 0.25, 0.0866, 0.7964]], "relaxed_in": "r²SCAN+rVV10", "starting_structure": "a calculated one from the Alexandria database"}, "values": {"filled_shells": {"Ba 5p": {"electrons_per_atom": 6.0, "centre_eV": -13.89, "lower_mark_eV": -14.1, "upper_mark_eV": -13.1}, "Sn 5s": {"electrons_per_atom": 1.7, "centre_eV": -6.67, "lower_mark_eV": -9.3, "upper_mark_eV": -2.3}, "Sn 5p": {"electrons_per_atom": 2.5, "centre_eV": -2.57, "lower_mark_eV": null, "upper_mark_eV": -0.7}, "Bi 6s": {"electrons_per_atom": 1.9, "centre_eV": -10.81, "lower_mark_eV": -12.0, "upper_mark_eV": -6.5}, "Bi 6p": {"electrons_per_atom": 3.4, "centre_eV": -2.45, "lower_mark_eV": -6.1, "upper_mark_eV": -0.7}}, "states_at_the_fermi_level_per_eV_per_atom": 0.34, "mean_states_per_eV_per_atom_in_ranges_from_the_fermi_level": {"−1.5 to 0 eV": 0.54, "−0.3 to 0 eV": 0.37, "0 to 0.3 eV": 0.37, "0 to 1.5 eV": 0.5}, "shares_at_the_fermi_level_percent": {"Bi 6p": 52, "Sn 5p": 24, "Ba 5d": 14, "Sn 5s": 4, "Bi 6s": 2, "the rest": 3}, "states_at_the_fermi_level_per_eV_per_atom_of_its_element": {"Ba 5d": 0.29, "Sn 5s": 0.039, "Sn 5p": 0.25, "Bi 6s": 0.016, "Bi 6p": 0.35}}, "ground_state": {"method": "r²SCAN+rVV10", "program": "our DFT code", "energy_above_hull_meV_per_atom": 116, "magnetic_order": "none"}, "notes_on_the_results": {"notes": ["Part of Sn 5p lies far down, among the s bands, which pull its lower mark down to −8.5 eV, so that isn't given as a value.", "Within 1.5 eV of the Fermi level the density of states, per eV and atom and averaged over about 0.1 eV, is highest (0.80) at −1.10 eV. Within 1.5 eV of the Fermi level it is lowest (0.34) at the Fermi level."]}, "run_times": {"this_property": ["Our DFT code, r²SCAN+rVV10 single point with density of states, 2 runs (12 atoms, 168 k-points, 720-point k-mesh for the density of states): 41 to 51 s each on 16 vCPUs (AMD EPYC).", "Of these, the runs added for the analysis of the shells (methods run: r²SCAN+rVV10) used 14 vCPU-minutes.", "Of these, the runs added for the analysis of the Fermi level (methods run: r²SCAN+rVV10) used 11 vCPU-minutes.", "A calculation may also rest on runs that weren't added for it."]}}